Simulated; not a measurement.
{"formula": "NbO2", "space_group": "I4_1/a", "property": "point defect", "of": {"defect": "C on O's site", "site": ["O", "16f", 0.1094, 0.3851, 0.4868]}, "method": {"name": "r²SCAN supercell at one k-point, searched from several starting structures in PBEsol, corrected for its size, and set against HSE06's band edges", "program": "VASP 6.6.1, with our DFT code for the band edges and the permittivity, and pydefect 0.10.1 for the correction", "known_error": "Twenty-four acceptors' levels were 0.26 eV from measured ones on average, and mostly too deep; formation energies were 0.5 eV off for Schottky and Frenkel pairs, nearly all in halides, and a like calculation of neutral oxygen vacancies was 0.8 eV off."}, "notes": ["O₂ is taken as no richer than at 1000 K and 1 bar, and all else is at 0 K.", "Only the nearest neighbours are listed, so longer bonds may be left out.", "The remaining notes are on the crystal's structure and ground state.", "A crystal with this formula and space group has been made, but this one began from another, predicted structure, and needn't have the same arrangement of atoms."], "caution": "Some of these results are doubtful; see the notes after them.", "structure": {"origin_choice": 2, "cell": {"a": 9.688, "c": 5.991}, "sites": [["Nb", "16f", 0.0115, 0.0078, 0.2767], ["O", "16f", 0.1027, 0.4012, 0.0078], ["O", "16f", 0.1094, 0.3851, 0.4868]], "relaxed_in": "r²SCAN", "starting_structure": "a calculated one from the Open Quantum Materials Database"}, "values": {"host_band_gap_eV": 1.28, "stable_charges": [0], "further_charges_may_be_stable": true, "transition_levels": [], "growth_for_these_energies": {"favours_the_defect": "most", "chemical_potentials_from_elements_at_0_K_eV": {"C": 0.0, "O": -3.55}, "in_equilibrium_with": ["elemental C", "solid Nb₆C₅ from the Materials Project"]}}, "ground_state": {"method": "r²SCAN", "program": "our DFT code", "energy_above_hull_meV_per_atom": 0, "magnetic_order": "none"}, "notes_on_the_results": {"notes": ["Charges from 0 to −2 were calculated, in a supercell of 72 atoms whose images lie 9.7 Å apart. There, at one mean-value k-point, away from Γ, VASP relaxed ten defect structures with PBEsol, and then, with r²SCAN, the best at each charge that the defect held. A relaxation stops, often at its first step in the second functional, once it is predicted to gain under 4 meV more in the first or 8 meV in the second, and that gain is counted. One that runs out of steps may have up to 50 meV left. The size correction (after Kumagai and Oba) uses a static permittivity of 21 to 32 by axis. Of two sites it is on the one that is lowest at a charge of −2, by 0.31 eV in PBEsol. Its other charges were started only there, and on another site its levels may differ.", "Aligned by the mean electrostatic potential, HSE06's valence-band top lies 0.45 eV below r²SCAN's, and its conduction-band bottom 0.33 eV above r²SCAN's, whose gap is 0.50 eV with the supercell's settings. Unless it is said below, a deep level stays put while those edges move, so its depth changes by that edge's shift.", "At a charge of −2, it has 3 Nb at 1.94 to 2.06 Å, where O had 3 Nb at 2.01 to 2.08 Å. At a charge of 0, it has 3 Nb at 1.96 to 2.11 Å, where O had 3 Nb at 2.01 to 2.08 Å.", "No run was made at a positive charge, since the search stops where PBEsol shows no level of the defect's own for more holes, so such a state isn't ruled out. Not every starting structure settled in the search for a distortion that traps a hole at a charge of −2, so a lower state at a charge of −1 may have been missed.", "These further numbers aren't settled. A state at a charge of −1 isn't counted, since a carrier might trap itself more deeply. If it is counted, then by r²SCAN's own states, at 0, −1 and −2, the metastable (−1/−2) lies 0.30 eV below the conduction-band bottom.", "At a charge of −2, but for the move of the conduction-band bottom to HSE06's, electrons are bound hardly more deeply than in the perfect crystal, if at all, and may lie on the host. So that charge isn't counted. Whether a charge more negative than 0 is stable isn't known, since that turns on an energy that this method can't give.", "These numbers aren't settled, and are only for information. With the Fermi level at the valence-band top, the formation energy came out at 4.46 eV at a charge of −2. Counted from the valence-band top, the runs put the level (0/−2) at 1.02 eV.", "The remaining notes are on the crystal's structure and ground state.", "At its size, the gap in r²SCAN is typically 20 to 40% too narrow, by our tests, and can be under half the real one."]}, "run_times": {"this_property": ["Our DFT code, r²SCAN single point (24 atoms, 32 k-points): 9 s on 4 vCPUs (AMD EPYC).", "Our DFT code, HSE06 single point with band energies (24 atoms, 81 k-points, bands at 2 k-points): 2.3 min on 16 vCPUs (AMD EPYC).", "Our DFT code, r²SCAN single point with band energies (24 atoms, 81 k-points, bands at 4 k-points): 13 s on 4 vCPUs (AMD EPYC).", "Our DFT code, r²SCAN DFPT Γ-point phonons, permittivity and Born charges with their ground state (24 atoms, 160 k-points, further k-points of its own for the field's response): 1.9 min on 16 vCPUs (AMD EPYC).", "pydefect, finite-size charge corrections, 9 runs: 2 to 3 s each on 4 vCPUs (AMD EPYC), summing to 22 s.", "Its runs, timed or not, include those on the perfect crystal, and any on an element, but not those behind its hull of competing phases."]}}